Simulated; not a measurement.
{"step": "CH3CH* → CH3* + CH*", "face": "Mo₃Si(110)", "about": "Part of a network of reactions for the thermal atomic layer deposition of Mo3Si on itself. The slab was cut from the crystal at rev-vdW-DF2's lattice (a = 4.891 Å), and is 6.7 Å thick, with its lowest 44% of atoms held and Si outermost. In rev-vdW-DF2 it had the lowest surface energy of 15 endings of 5 low-index faces that aren't polar, each in its smallest cell, at chemical potentials midway between those of the film's equilibria with its two neighbouring solids. In rev-vdW-DF2's tests of this slab with Cl, CO and an adatom, a finer k-mesh than the energies' moved an energy of adsorption by up to 0.008 eV (0.5%), a wider cell (where the site was the same) by 0.005 eV (0.3%), and more held layers by 0.05 eV (3.1%), where the percentages are of those energies' mean size.", "method": "Plane-wave PAW DFT in our DFT code. rev-vdW-DF2 made the structures and vibrations, from starts that learned potentials proposed, and r²SCAN+rVV10, optB88-vdW and RPBE are single points on those structures. optB88-vdW is close kin to rev-vdW-DF2, so their agreement shows little, and RPBE has no dispersion, so it binds large fragments too weakly. A star marks what is adsorbed. Each fragment is alone in its cell on a clean face, where a film that grows is crowded and rough. Energies are electronic, with no zero-point energy unless they say so. The slab is Mo48Si24, with its lowest 32 atoms held, in a cell of 1.35 nm² by 22.5 Å, with a dipole correction. Its k-mesh is 2×2 shifted for structures and 3×3 shifted for energies, which are extrapolated from a Gaussian smearing of 0.2 eV. Each energy had a search for lower electronic states. rev-vdW-DF2's also tested for a magnet, and the other methods have spin only where it found one. Wavenumbers are with the slab held still, so by the reduced mass the stretch of a bond to one of its atoms is too low, by up to about half where that atom is much the lighter. Reactants and products are each at their lowest found, and apart, from runs that aren't among those timed here. Atoms count as bonded within 1.22 times the sum of their covalent radii plus 0.1 Å, and hollows of different stacking aren't told apart.", "search": "The learned potential PET-MAD began 18 scans and 40 guesses with the bonds half made, and refined the lowest, which it also tried at 24 other places. Another learned potential climbed from 32 copies of the lowest tops. DFT tried 3 of the lowest paths, and a lower one may exist. Moves between sites and conformers are taken to be faster than the step. One calculator jumped between all these structures, which is the likely cause of any warning on its trajectory's energy.", "known_errors": ["Against 15 barriers of small molecules on Ru, Rh, Ir and NiAl, derived from measurements (three are those of functionals that match molecular beams, one of them RPBE), the mean absolute error was 0.41 eV (46% of the mean size) in rev-vdW-DF2, 0.50 (55%) in r²SCAN+rVV10, 0.35 (39%) in optB88-vdW and 0.16 (18%) in RPBE. On average rev-vdW-DF2 put the 7 from the gas 0.56 eV (77%) too low, the 5 splittings on the surface 0.29 eV (31%) too low and the 3 recombinations 0.28 eV (22%) too high. In rev-vdW-DF2, 29 differences between them of over 0.2 eV (0.87 on average) were 58% off, and 86% had the right sign. So rev-vdW-DF2 missed our pass mark (0.2 eV and 25%, with differences under 50% off and 85% right in sign). RPBE met it. Trends between faces are barely tested. No measured case had a halogen, a precursor or a large ligand, or was on Mo or a silicide.", "A random 162 steps were searched again on PET-MAD alone, about three times as hard and from another seed. In rev-vdW-DF2 its top was over 0.1 eV lower (about 14% of a typical barrier) in 24, and that much higher in 11. Only 10 of the lower ones were converged saddles that lead to the products, and those were at most 0.5 eV lower.", "As a test of the program alone, VASP made r²SCAN+rVV10 single points on the same structures for 1099 steps of smaller fragments without spin. Its barriers differed from our DFT code's by a mean 0.004 eV (0.6% of their mean size), and by at most 0.03."], "outcome": "The top is a saddle that was converged on DFT's forces, with a negative curvature along its mode. DFT relaxations from its two sides gave the structures before and after it. Those could stop at 0.05 eV/Å, so either may be a shelf and no true minimum.", "top_above_the_reactants_eV": {"rev-vdW-DF2": 1.32, "r²SCAN+rVV10": 1.4, "optB88-vdW": 1.35, "RPBE": 1.44, "range": "0.12 eV, 9% of their mean size (0.08 eV without RPBE)"}, "reaction_energy_eV": {"rev-vdW-DF2": -0.01, "r²SCAN+rVV10": 0.0, "optB88-vdW": 0.0, "RPBE": -0.01, "range": "0.01 eV, of values near zero (0.01 eV without RPBE)", "signs": "too near zero to tell"}, "rates": {"about": "By transition-state theory, at kT/h over the highest in free energy of the top and the two sides, with no tunnelling, diffusion or count of equivalent paths. Where two fragments meet, a constant is per site, and is to be multiplied by both coverages. The adsorbate's atoms vibrate harmonically on a rigid slab, with imaginary modes and those under 50 cm⁻¹ raised to that, which understates the entropy of what is loosely bound.", "°C": [200, 300, 400], "forward": {"rev-vdW-DF2_zero_point_change_to_the_top_eV": -0.09, "rev-vdW-DF2_prefactor_over_the_top_at_300_°C_per_s": "3.1e+12", "log10_rate_constant_per_s": {"rev-vdW-DF2": [-0.7, 1.7, 3.3], "r²SCAN+rVV10": [-1.6, 0.9, 2.7], "optB88-vdW": [-1.0, 1.4, 3.1], "RPBE": [-2.0, 0.5, 2.4], "range": [1.3, 1.2, 0.9], "range_without_RPBE": [0.9, 0.8, 0.6]}}, "backward": {"rev-vdW-DF2_zero_point_change_to_the_top_eV": 0.01, "rev-vdW-DF2_prefactor_over_the_top_at_300_°C_per_s": "4.1e+11", "log10_rate_constant_per_s": {"rev-vdW-DF2": [-2.7, -0.2, 1.5], "r²SCAN+rVV10": [-3.5, -0.9, 1.0], "optB88-vdW": [-2.8, -0.3, 1.4], "RPBE": [-4.0, -1.3, 0.6], "range": [1.3, 1.1, 0.9], "range_without_RPBE": [0.8, 0.7, 0.5]}}}, "in_rev-vdW-DF2": {"apart": {"CH3CH*": "C to 1 Mo and 1 Si", "CH3*": "C to 1 Si", "CH*": "C to 2 Mo and 1 Si"}, "along_the_path": {"before": {"eV_against_the_top_on_the_structures_mesh": -1.32, "parting_C1–C3_Å": 1.52, "bonded": "C to 1 Mo and 1 Si"}, "top": {"eV_against_the_top_on_the_structures_mesh": 0.0, "parting_C1–C3_Å": 2.1, "bonded": "C to 2 Mo and 1 Si; C to 1 Mo"}, "after": {"eV_against_the_top_on_the_structures_mesh": -1.29, "parting_C1–C3_Å": 4.36, "bonded": "C to 2 Mo and 1 Si; C to 1 Si"}}, "at_the_top": {"bonds_to_the_slab_Å": {"C1–Si(s)": [1.87], "C1–Mo(s)": [2.1, 2.39], "C3–Mo(s)": [2.35]}, "own_bonds_Å": {"C1–H2": 1.09, "C3–H4": 1.09, "C3–H5": 1.11, "C3–H6": 1.09}, "bader_charge_e": -1.2, "bader_charges_e": {"C1": -1.12, "H2": 0.08, "C3": -0.23, "H4": 0.02, "H5": 0.02, "H6": 0.03}, "work_function_eV": {"clean": 4.7, "with_it": 4.45}, "d_band_centre_of_the_bonded_atoms_when_clean_eV": -0.28, "largest_move_of_a_slab_atom_Å": 0.22, "wavenumbers_cm-1": "449i 171 228 322 355 423 487 593 723 776 968 1150 1350 1410 2823 3012 3044 3081", "structure_Å": "C1 0.00 0.00 1.06; H2 0.30 0.14 2.10; C3 -1.63 -0.97 1.96; H4 -0.92 -1.57 2.54; H5 -2.48 -1.63 1.69; H6 -2.00 -0.11 2.53; Mo(s) -1.72 -0.82 -0.38; Mo(s) 1.27 -0.60 -0.50; Si(s) -0.32 1.51 0.01"}}, "run_times": ["a search for a fragment's poses with the learned potential PET-MAD (78 atoms): 171 s on 16 vCPUs (AMD EPYC).", "a search for a step's saddles with the learned potential PET-MAD (78 atoms): 3,243 s on 16 vCPUs (Intel Xeon).", "rev-vdW-DF2 search for a saddle and its ends in our DFT code, with the learned potential PET-MAD choosing the steps (78 atoms): 740 s on 16 vCPUs (AMD EPYC).", "rev-vdW-DF2 relaxation of a slab in our DFT code (72 atoms): 31 s on 16 vCPUs (AMD EPYC).", "rev-vdW-DF2 single point on a slab in our DFT code, with a search for lower electronic states, 3 runs (72 to 78 atoms): 19 to 340 s each on 16 vCPUs (AMD EPYC).", "r²SCAN+rVV10 single point on a slab in our DFT code, with a search for lower electronic states, 2 runs (72 to 78 atoms): 95 to 590 s each on 16 vCPUs (AMD EPYC, Intel Xeon).", "optB88-vdW single point on a slab in our DFT code, with a search for lower electronic states, 2 runs (72 to 78 atoms): 30 to 76 s each on 16 vCPUs (AMD EPYC, Intel Xeon).", "RPBE single point on a slab in our DFT code, with a search for lower electronic states, 2 runs (72 to 78 atoms): 39 to 52 s each on 16 vCPUs (AMD EPYC).", "searches for saddles and their ends with a learned potential, and not DFT (78 atoms): 25 s on one shared H100.", "rev-vdW-DF2 force constants of an adsorbate by finite differences in our DFT code (78 atoms): 497 s on 16 vCPUs (AMD EPYC)."]}